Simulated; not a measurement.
{"formula": "MoF3", "space_group": "R-3c", "property": "lattice thermal conductivity", "of": {"temperature_K": 300}, "method": {"name": "the phonons' Boltzmann equation with three-phonon, four-phonon and isotope scattering but none by spins, and wave-like tunnelling between branches, on forces from r²SCAN+U", "program": "The DFT code, phono3py 4.13 and FourPhonon 1.3, with our own scripts for the force constants", "known_error": "In our test of r²SCAN near 300 K on 44 crystals that are bonded in three dimensions, it lay typically 13% above single crystals' measured values and 50% above polycrystals', and one in ten was off by a factor of 2. None of those was a metal or a magnet, or held hydrogen."}, "notes": ["The conductivity is a mean over directions, for the perfect lattice as it is at 0 K, whether or not that survives to this temperature.", "The force constants were fitted to the forces in 108 randomly displaced supercells, with Born charges found by perturbation theory with PBEsol+U, on the crystal as relaxed in that, with a U of 4.38 eV on Mo.", "The forces are those of the antiferromagnetic state that was calculated, at 0 K. Heat that the spins carry is left out, and so is their scattering of phonons. That scattering would lower the lattice's part, above all where the spins are disordered. In our test at 300 K, MnF₂, MnO and MnTe, and NiO and Fe₂O₃ with a U, came out at 0.7 to 1.4 times their measured conductivities, but Cr₂O₃ at 3.4 times.", "The strongest bonds set the cubic forces' share, which says little of a loosely held atom.", "The carriers' medians are weighted by the heat that each mode carries, and that of the free path needn't be the product of the other two. These medians follow whichever modes still carry the heat, so more scattering can raise them.", "Branches are counted from the lowest at each wavevector.", "The phonons' mesh has 1,089 wavevectors, and a listed mode's share of the heat is that of all its equivalent wavevectors together. The modes nearest Γ also stand for the longer waves that the mesh misses, so their shares, and those of the lowest frequencies, depend on the mesh.", "Tunnelling between branches is in the conductivity, and is left out of the shares of the heat and of the medians.", "The grains' walls are taken to scatter every phonon. The values by axis within one grain have the bulk crystal's tunnelling.", "The heat capacity and the diffusivity too are the vibrations' alone.", "Wavevectors q are in the reciprocal axes of the conventional cell.", "The remaining notes are on the crystal's structure and ground state.", "The gap in r²SCAN+U may be too narrow, but a U on Mo or W can also open a gap in a crystal that is really a metal.", "r²SCAN+U can choose the wrong magnetic order, or give one to a crystal that really has none."], "structure": {"cell": {"a": 5.187, "c": 14.612}, "sites": [["Mo", "6b", 0, 0, 0], ["F", "18e", 0.3591, 0, 0.25]], "relaxed_in": "r²SCAN+U (U = 2.7 eV on Mo)", "starting_structure": "a measured one from the Crystallography Open Database"}, "values": {"conductivity_W_per_m_K": 9.2, "conductivity_by_axis_W_per_m_K": {"a": 7.3, "b": 7.3, "c": 13}, "isotopically_pure_conductivity_W_per_m_K": 9.3, "conductivity_in_100_nm_grains_W_per_m_K": 6.9, "conductivity_by_axis_within_one_100_nm_grain_W_per_m_K": {"a": 5.7, "b": 5.7, "c": 9.4}, "frequency_below_which_heat_is_carried_in_100_nm_grains_cm-1": {"50%": 74, "90%": 270}, "percent_of_heat_by_the_lowest_three_branches_in_100_nm_grains": 74, "lattice_thermal_diffusivity_mm2_per_s": 3.8, "isochoric_heat_capacity_MJ_per_m3_K": 2.43, "heat_carriers": {"median_free_path_nm": 24, "median_speed_km_per_s": 3.0, "median_lifetime_ps": 7.6, "percent_of_heat_capacity_that_carries_half_the_heat": 3.4}, "frequency_below_which_heat_is_carried_cm-1": {"50%": 65, "90%": 179}, "percent_of_heat_by_frequency_cm-1": {"0 to 50": 35, "50 to 100": 42, "100 to 150": 9, "150 to 200": 5, "200 to 250": 1, "250 to 300": 3, "300 to 350": 3, "over 350": 3}, "percent_of_heat_by_branch": {"1": 35, "2": 29, "3": 16, "4": 1, "5": 2, "6": 4, "7 to 24": 13}, "modes_that_carry_the_most_heat": [{"branch": 2, "at": "q = (1/11, 0, 0)", "equivalent_wavevectors": 6, "frequency_cm-1": 15, "speed_km_per_s": 3.0, "lifetime_ps": 88, "percent_of_heat": 3.1}, {"branch": 1, "at": "q = (1/11, 0, 0)", "equivalent_wavevectors": 6, "frequency_cm-1": 15, "speed_km_per_s": 3.3, "lifetime_ps": 66, "percent_of_heat": 2.7}, {"branch": 3, "at": "q = (1/11, 0, 0)", "equivalent_wavevectors": 6, "frequency_cm-1": 25, "speed_km_per_s": 4.6, "lifetime_ps": 25, "percent_of_heat": 2.0}, {"branch": 2, "at": "q = (1/11, 1/11, 1/3)", "equivalent_wavevectors": 12, "frequency_cm-1": 31, "speed_km_per_s": 3.8, "lifetime_ps": 22, "percent_of_heat": 1.9}, {"branch": 2, "at": "q = (0, 1/11, 1/3)", "equivalent_wavevectors": 6, "frequency_cm-1": 19, "speed_km_per_s": 2.9, "lifetime_ps": 51, "percent_of_heat": 1.7}, {"branch": 1, "at": "q = (1/11, 1/11, 1/3)", "equivalent_wavevectors": 12, "frequency_cm-1": 24, "speed_km_per_s": 2.7, "lifetime_ps": 34, "percent_of_heat": 1.5}, {"branch": 1, "at": "q = (0, 1/11, 1/3)", "equivalent_wavevectors": 6, "frequency_cm-1": 18, "speed_km_per_s": 2.5, "lifetime_ps": 62, "percent_of_heat": 1.4}, {"branch": 2, "at": "q = (1/11, 2/11, 1/3)", "equivalent_wavevectors": 12, "frequency_cm-1": 38, "speed_km_per_s": 3.2, "lifetime_ps": 17, "percent_of_heat": 0.9}], "heat_capacity_weighted_anharmonic_linewidth_percent_of_frequency": 2.4, "cubic_forces_at_classical_thermal_displacements_percent_of_harmonic": 20, "four_phonon_percent_of_heat_carrying_phonons_scattering": 11, "tunnelling_percent_of_conductivity": 4}, "ground_state": {"method": "r²SCAN+U", "program": "dft", "energy_above_hull_meV_per_atom": 0, "magnetic_order": "antiferromagnetic"}, "notes_on_the_results": {"notes": ["The conductivity would be 13% higher without four-phonon scattering, and 3% lower in the relaxation-time approximation.", "Our own correction for the longest sound waves, which phono3py's mesh samples poorly, gives 7% of the conductivity.", "Tunnelling isn't calculated again for the mean values without four-phonon scattering, with one isotope of each element and in grains, but is held at 0.41 W/(m K).", "By the fitted force constants, the lowest optical mode at Γ is 124 cm⁻¹, with 100% of its kinetic energy on F; and the lowest mode of the waves that double the cell, at q = (0, 1/2, 1), is 70 cm⁻¹, with 71% of its kinetic energy on Mo and 29% on F.", "A separate calculation of its harmonic spectrum, by frozen waves, found no imaginary mode at its own wavevectors."]}, "run_times": {"this_property": ["Drawing of randomly displaced supercells: 1 s on 4 vCPUs (AMD EPYC).", "r²SCAN+U single point, 86 runs (spin-polarised): from 10 s (24 atoms, 18 k-points) to 34 s (40 atoms, 9 k-points) on 16 vCPUs, summing to 19 min.", "r²SCAN+U single point, 26 runs (spin-polarised): from 15 s (24 atoms, 9 k-points) to 35 s (24 atoms, 12 k-points) on 4 vCPUs (AMD EPYC), summing to 9.0 min.", "PBEsol+U single point, 2 runs (8 atoms, spin-polarised): 6 s (108 k-points) and 10 s (7×7×7 k-mesh) on 4 vCPUs (AMD EPYC).", "PBEsol+U relaxation (8 atoms, 108 k-points, spin-polarised, 6 steps): 7 s on 4 vCPUs (AMD EPYC).", "PBEsol+U single point with band energies, 2 runs (8 atoms, 7×7×7 k-mesh, spin-polarised): 12 s (bands at 29 k-points) and 22 s (bands at 92 k-points) on 4 vCPUs (AMD EPYC).", "PBEsol+U DFPT permittivity and Born charges with their ground state (8 atoms, 108 k-points, spin-polarised): 35 s on 16 vCPUs (AMD EPYC).", "phono3py and FourPhonon, phonon Boltzmann transport with three-phonon scattering and randomly sampled four-phonon processes, after a fit of force constants to given forces (8 atoms, 1,089 three-phonon q-points): 2.5 min on 16 vCPUs (Intel Xeon).", "Together these used 6.6 vCPU-hours."]}}